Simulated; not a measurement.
{"formula": "Ba2Ca(BO3)2", "space_group": "C2/m", "property": "point defect", "of": {"defect": "Si on B's site"}, "method": {"name": "HSE06 supercell at one k-point, with the atoms held where r²SCAN left them after a search in PBEsol, and corrected for its size", "program": "VASP 6.6.1, with our DFT code for the band gap and the permittivities, and pydefect 0.10.1 for the correction", "known_error": "Twenty donors' levels were 0.13 eV from measured ones on average, but the eight deeper than 0.1 eV were 0.3 off and the worst 1.2."}, "notes": ["Charges from +1 to −1 were calculated, in a supercell of 66 atoms whose images lie 9.7 Å apart. There, at one mean-value k-point, away from Γ, VASP relaxed nine defect structures with PBEsol, and then, with r²SCAN, the best at each charge that the defect held. A relaxation stops, often at its first step in the second functional, once it is predicted to gain under 4 meV more in the first or 8 meV in the second, and that gain is counted. One that runs out of steps may have up to 50 meV left. The size correction (after Kumagai and Oba) uses a static permittivity of 10.9 to 13.0 by axis.", "Only the nearest neighbours are listed, so longer bonds may be left out.", "The remaining notes are on the crystal's structure and ground state.", "The gap in r²SCAN is typically 20 to 30% too narrow, by our tests."], "caution": "Some of these results are doubtful; see the notes after them.", "values": {"host_band_gap_eV": 5.9, "stable_charges": [1, 0, -1], "transition_levels": [{"charges": "+1/0", "above_valence_band_eV": 3.64, "below_conduction_band_eV": 2.26}, {"charges": "0/-1", "above_valence_band_eV": 3.77, "below_conduction_band_eV": 2.13}]}, "structure": {"cell": {"a": 9.674, "b": 5.446, "c": 6.64, "beta": 119.52}, "sites": [["Ba", "4i", 0.2115, 0, 0.6843], ["Ca", "2a", 0, 0, 0], ["B", "4i", 0.4371, 0, 0.2449], ["O", "4i", 0.2771, 0, 0.1763], ["O", "8j", 0.0176, 0.2805, 0.2733]], "relaxed_in": "r²SCAN", "starting_structure": "a measured one from the Crystallography Open Database"}, "ground_state": {"method": "r²SCAN", "program": "our DFT code", "energy_above_hull_meV_per_atom": 0, "magnetic_order": "none"}, "notes_on_the_results": {"notes": ["VASP then ran HSE06 on three of the defect's structures and on the perfect cell, with the atoms held. Those are the states that were stable in r²SCAN or might become so, and the hybrid hasn't tested any other charge. The valence-band top is the perfect cell's highest level, moved by r²SCAN's step from its k-point to the true top, and the gap of 5.9 eV is HSE06's by our DFT code.", "As the Fermi level rises through the gap, the defect's charge goes from +1 to 0, then −1. (+1/0) lies 3.64 eV above the valence-band top and 2.26 eV below the conduction-band bottom. (0/−1) lies 3.77 eV above the valence-band top and 2.13 eV below the conduction-band bottom.", "Counting from the valence-band top, the study from r²SCAN's energies, in the same gap, has (+1/0) at 3.59 eV; (0/−1) at 3.80 eV.", "At a charge of +1, it has 3 O at 1.57 Å, where B had 3 O at 1.39 Å, and lies 0.3 Å off the site. At a charge of 0, with one unpaired electron and 54% of the atoms' spin on one Si and two O, it has 3 O at 1.61 Å, where B had 3 O at 1.39 Å, and lies 0.5 Å off the site. At a charge of −1, it has 3 O at 1.65 Å, where B had 3 O at 1.39 Å, and lies 0.5 Å off the site.", "The charge 0 is stable by only 0.06 eV, which is within this method's error, so it may not be stable at all. HSE06 often makes so wide a gap too narrow, by a few tenths of an eV or, in the widest, by over 2 eV, so levels may lie further from one edge or both than is given, and one just inside the true gap may be missed."]}, "run_times": {"this_property": ["Our DFT code, r²SCAN single point (11 atoms, 60 k-points): 13 s on 4 vCPUs (AMD EPYC).", "Our DFT code, HSE06 single point (11 atoms, 36 k-points): 19 s on 16 vCPUs (AMD EPYC).", "Our DFT code, r²SCAN single point with band energies (11 atoms, 135 k-points, bands at 4 k-points): 17 s on 4 vCPUs (AMD EPYC).", "Our DFT code, r²SCAN DFPT Γ-point phonons, permittivity and Born charges with their ground state (11 atoms, 60 k-points, further k-points of its own for the field's response): 18 s on 16 vCPUs (AMD EPYC).", "pydefect, finite-size charge corrections, 10 runs: 2 to 4 s each on 4 vCPUs (AMD EPYC), summing to 27 s.", "Its runs, timed or not, include those on the perfect crystal, and the semilocal search for the defect's structures."]}}